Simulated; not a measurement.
{"formula": "RhP2", "space_group": "P2_1/c", "property": "lattice thermal conductivity", "of": {"temperature_K": 600}, "method": {"name": "the phonons' Boltzmann equation with three-phonon, four-phonon and isotope scattering, and wave-like tunnelling between branches, on forces from r²SCAN", "program": "The DFT code, phono3py 4.13 and FourPhonon 1.3, with our own scripts for the force constants", "known_error": "In our test of r²SCAN near 300 K on 44 crystals that are bonded in three dimensions, it lay typically 13% above single crystals' measured values and 50% above polycrystals', and one in ten was off by a factor of 2."}, "notes": ["The conductivity is a mean over directions, for the perfect lattice as it is at 0 K, whether or not that survives to this temperature.", "The force constants were fitted to the forces in 118 randomly displaced supercells, with Born charges found by perturbation theory with r²SCAN.", "The strongest bonds set the cubic forces' share, which says little of a loosely held atom.", "The carriers' medians are weighted by the heat that each mode carries, and that of the free path needn't be the product of the other two. These medians follow whichever modes still carry the heat, so more scattering can raise them.", "Branches are counted from the lowest at each wavevector.", "The phonons' mesh has 729 wavevectors, and a listed mode's share of the heat is that of all its equivalent wavevectors together. The modes nearest Γ also stand for the longer waves that the mesh misses, so their shares, and those of the lowest frequencies, depend on the mesh.", "Tunnelling between branches is in the conductivity, and is left out of the shares of the heat and of the medians.", "The grains' walls are taken to scatter every phonon. The values by axis within one grain have the bulk crystal's tunnelling.", "An element's sites are numbered in the order in which the structure lists them.", "Wavevectors q are in the reciprocal axes of the conventional cell."], "caution": "The crystal's structure or ground state is in some doubt; see the notes after the results.", "values": {"conductivity_W_per_m_K": 20, "conductivity_by_axis_W_per_m_K": {"a": 18, "b": 21, "c": 20}, "principal_conductivities_W_per_m_K": [18, 20, 21], "isotopically_pure_conductivity_W_per_m_K": 20, "conductivity_in_100_nm_grains_W_per_m_K": 11, "conductivity_by_axis_within_one_100_nm_grain_W_per_m_K": {"a": 10, "b": 12, "c": 12}, "frequency_below_which_heat_is_carried_in_100_nm_grains_cm-1": {"50%": 124, "90%": 225}, "percent_of_heat_by_the_lowest_three_branches_in_100_nm_grains": 68, "lattice_thermal_diffusivity_mm2_per_s": 7.5, "isochoric_heat_capacity_MJ_per_m3_K": 2.61, "heat_carriers": {"median_free_path_nm": 68, "median_speed_km_per_s": 4.0, "median_lifetime_ps": 15, "percent_of_heat_capacity_that_carries_half_the_heat": 1.4}, "frequency_below_which_heat_is_carried_cm-1": {"50%": 98, "90%": 191}, "percent_of_heat_by_frequency_cm-1": {"0 to 25": 2, "25 to 50": 14, "50 to 75": 20, "75 to 100": 16, "100 to 125": 17, "125 to 150": 13, "150 to 175": 6, "175 to 200": 5, "200 to 225": 3, "225 to 250": 2, "over 250": 4}, "percent_of_heat_by_branch": {"1": 33, "2": 24, "3": 23, "4": 4, "5": 3, "6": 2, "7 to 36": 12}, "modes_that_carry_the_most_heat": [{"branch": 1, "at": "q = (1/9, 0, 0)", "equivalent_wavevectors": 2, "frequency_cm-1": 25, "speed_km_per_s": 3.7, "lifetime_ps": 240, "percent_of_heat": 2.0}, {"branch": 3, "at": "q = (1/9, 0, −1/9)", "equivalent_wavevectors": 2, "frequency_cm-1": 56, "speed_km_per_s": 7.1, "lifetime_ps": 59, "percent_of_heat": 1.8}, {"branch": 1, "at": "q = (0, 1/9, 0)", "equivalent_wavevectors": 2, "frequency_cm-1": 24, "speed_km_per_s": 3.8, "lifetime_ps": 200, "percent_of_heat": 1.6}, {"branch": 3, "at": "q = (0, 0, 1/9)", "equivalent_wavevectors": 2, "frequency_cm-1": 53, "speed_km_per_s": 7.7, "lifetime_ps": 46, "percent_of_heat": 1.6}, {"branch": 3, "at": "q = (0, 1/9, 0)", "equivalent_wavevectors": 2, "frequency_cm-1": 53, "speed_km_per_s": 8.1, "lifetime_ps": 38, "percent_of_heat": 1.4}, {"branch": 1, "at": "q = (0, 0, 1/9)", "equivalent_wavevectors": 2, "frequency_cm-1": 26, "speed_km_per_s": 4.2, "lifetime_ps": 140, "percent_of_heat": 1.4}, {"branch": 3, "at": "q = (1/9, 1/9, 0)", "equivalent_wavevectors": 4, "frequency_cm-1": 68, "speed_km_per_s": 7.0, "lifetime_ps": 27, "percent_of_heat": 1.3}, {"branch": 1, "at": "q = (1/9, 1/9, 0)", "equivalent_wavevectors": 4, "frequency_cm-1": 38, "speed_km_per_s": 4.2, "lifetime_ps": 66, "percent_of_heat": 1.2}], "heat_capacity_weighted_anharmonic_linewidth_percent_of_frequency": 0.61, "cubic_forces_at_classical_thermal_displacements_percent_of_harmonic": 16, "four_phonon_percent_of_heat_carrying_phonons_scattering": 3, "tunnelling_percent_of_conductivity": 1}, "structure": {"cell": {"a": 5.766, "b": 5.81, "c": 5.858, "beta": 112.47}, "sites": [["Rh", "4e", 0.2278, 0.0016, 0.2105], ["P", "4e", 0.1656, 0.1226, 0.813], ["P", "4e", 0.3398, 0.6198, 0.1335]], "relaxed_in": "r²SCAN", "starting_structure": "a calculated one from the Materials Project"}, "ground_state": {"method": "r²SCAN", "program": "dft", "energy_above_hull_meV_per_atom": 0, "magnetic_order": "none"}, "notes_on_the_results": {"notes": ["The direction of the lowest principal value lies 5° from the normal to b and c.", "The conductivity would be 4% higher without four-phonon scattering, and unchanged in the relaxation-time approximation.", "Our own correction for the longest sound waves, which phono3py's mesh samples poorly, gives 11% of the conductivity.", "By the fitted force constants, the lowest optical mode at Γ is 148 cm⁻¹, moving the atoms mostly along a, with 64% of its kinetic energy on Rh and 36% on P (19% on P1 and 17% on P2); and the lowest mode of the waves that double the cell, at q = (1/2, 0, 0), is 89 cm⁻¹, moving the atoms mostly along c, with 63% of its kinetic energy on Rh and 37% on P (21% on P1 and 16% on P2).", "A separate calculation of its harmonic spectrum, by frozen waves, found no imaginary mode at its own wavevectors.", "The remaining notes are on the crystal's structure and ground state.", "In r²SCAN, a gap as narrow as this crystal's is often half the real one, or less."]}, "run_times": {"this_property": ["Drawing of randomly displaced supercells: 2 s on 4 vCPUs (AMD EPYC).", "r²SCAN single point, 96 runs: from 8 s (48 atoms, 2×2×2 k-mesh) to 27 s (60 atoms, 16 k-points) on 16 vCPUs (AMD EPYC), summing to 20 min.", "r²SCAN single point, 26 runs: from 20 s (36 atoms, 9 k-points) to 45 s (36 atoms, 12 k-points) on 4 vCPUs (AMD EPYC), summing to 13 min.", "r²SCAN DFPT permittivity and Born charges with their ground state (12 atoms, 128 k-points, 520-point k-mesh for the density and further k-points of its own for the field's response): 1.9 min on 16 vCPUs (AMD EPYC).", "phono3py and FourPhonon, phonon Boltzmann transport with three-phonon scattering and randomly sampled four-phonon processes, after a fit of force constants to given forces (12 atoms, 729 three-phonon q-points): 6.6 min on 16 vCPUs (AMD EPYC).", "Together these used 8.5 vCPU-hours."]}}